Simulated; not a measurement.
{"formula": "BaLaCuSe3", "space_group": "Pnma", "property": "band gap", "method": {"name": "HSE06, without phonons or spin–orbit coupling, but for the values that name the coupling", "program": "dft", "known_error": "In our tests on 80 compounds of Cu or Ag, HSE06 missed the measured gap by 0.35 eV on average, and was usually too narrow."}, "values": {"band_gap_eV": 1.94, "gap_type": "direct", "valence_top_at": "Γ", "conduction_bottom_at": "Γ", "least_direct_gap_eV": 1.94, "band_gap_with_spin_orbit_eV": 1.88}, "structure": {"cell": {"a": 11.218, "b": 4.275, "c": 13.792}, "sites": [["Ba", "4c", 0.2188, 0.25, 0.005], ["La", "4c", 0.4873, 0.25, 0.7655], ["Cu", "4c", 0.2623, 0.25, 0.2831], ["Se", "4c", 0.0965, 0.25, 0.399], ["Se", "4c", 0.2435, 0.25, 0.6821], ["Se", "4c", 0.4467, 0.25, 0.3795]], "relaxed_in": "r²SCAN+rVV10", "starting_structure": "a calculated one from the Materials Project"}, "ground_state": {"method": "r²SCAN+rVV10", "program": "dft", "energy_above_hull_meV_per_atom": 0, "band_gap_eV": 1.39, "magnetic_order": "none"}, "notes_on_the_results": {"notes": ["The gap with spin–orbit coupling is HSE06's, less the 0.06 eV that the coupling takes from the gap in r²SCAN on this structure.", "The remaining notes are on the crystal's structure and ground state.", "An estimate puts this formula's other structure higher. It rests on a stored DFT result in the DFT code's r²SCAN, shifted by a fit to the scale of the DFT code's r²SCAN+rVV10. Only the shift depends on a structure that a learned potential relaxed."]}, "run_times": {"this_property": ["HSE06 single point with band energies (24 atoms, 24 k-points, bands at 4 k-points): 68 s on 32 vCPUs (AMD EPYC).", "r²SCAN single point (24 atoms, 20 k-points): 21 s on 4 vCPUs (AMD EPYC).", "r²SCAN single point (24 atoms, 72 k-points): 12 s on 16 vCPUs (AMD EPYC).", "r²SCAN single point with band energies (24 atoms, 20 k-points, bands at 45 k-points): 23 s on 16 vCPUs (AMD EPYC).", "r²SCAN single point with band energies (24 atoms, 20 k-points, bands at 4 k-points): 32 s on 4 vCPUs (AMD EPYC).", "r²SCAN+SOC single point with band energies (24 atoms, 20 k-points, with a search for the band edges over many further k-points): 51 s on 16 vCPUs (AMD EPYC).", "Together these used 63 vCPU-minutes.", "Of these, the runs added for a study of the band edges with spin–orbit coupling (methods run: r²SCAN, r²SCAN+SOC) used 26 vCPU-minutes.", "A calculation may also rest on runs that weren't added for it."]}}